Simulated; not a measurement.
{"formula": "Cr3AsN", "space_group": "I4/mcm", "property": "orbital make-up of the electronic states", "method": {"name": "r²SCAN, with Löwdin's projections of the states", "program": "our DFT code", "known_error": "In our tests on 61 crystals, our DFT code and VASP agreed within 0.05 eV on a centre and 1 point on a share nine times in ten, but another choice of orbitals often changes a share by 10 to 60% of itself, and typically moves a centre by 0.1 eV, or by 0.3 for an early metal's d and 0.7 for a metal's p."}, "notes": ["Our DFT code projects the states on free atoms' orbitals, made orthogonal by Löwdin's method, and our own script averages over energy, so counts and shares are approximate.", "A shell's centre is the mean energy of the middle 80% of its filled states, over all its element's atoms, and its marks are the means around their 10% and 90% points. Its count includes its share of the bonds, so a formally empty shell has one too.", "What a shell has below the lowest energy that is counted, as in the 2s bands of N, O and F, is left out, so its count can be short.", "Energies are from the Fermi level, and states are counted down to −12 eV, or −17 for As 4s. A shell may have gaps between its marks, so its centre is a mean and needn't be a level. Weight in a distant band can pull a mark far out, and the centre too.", "Densities of states are of both spins, and are converged to about 5%, except beside narrow peaks and in dips. Those at the Fermi level are averaged over about 0.1 eV, so beside a steep edge they take in its tail.", "The rest of the states lies in shells that aren't named, such as most elements' outer s, or in no orbital, as between the atoms. Most metals' empty p shells aren't projected on, so their neighbours' counts and shares take in part of that weight.", "The remaining notes are on the crystal's structure and ground state.", "A real form can lie above another if it is made at high pressure or temperature. DFT can also misrank two forms, as r²SCAN puts rutile above anatase, and hcp Co above bcc.", "r²SCAN can give a metal moments that are too large, or that the real one lacks, and can choose the wrong order.", "r²SCAN's large moments on Cr made several metals' volumes over 5% too large in our tests.", "r²SCAN puts the magnetic metals Cr, Fe and Co too low in energy beside many of their compounds, so this crystal's energy above the hull may be too high."], "caution": "The crystal's structure or ground state is in some doubt; see the notes after the results.", "values": {"filled_shells": {"Cr 3d": {"electrons_per_atom": 4.9, "centre_eV": -2.19, "lower_mark_eV": -5.7, "upper_mark_eV": -0.5}, "As 4s": {"electrons_per_atom": 1.5, "centre_eV": -12.33, "lower_mark_eV": -12.8, "upper_mark_eV": -7.6}, "As 4p": {"electrons_per_atom": 3.7, "centre_eV": -4.54, "lower_mark_eV": -6.7, "upper_mark_eV": -1.9}, "N 2p": {"electrons_per_atom": 4.2, "centre_eV": -5.92, "lower_mark_eV": -7.2, "upper_mark_eV": -3.4}}, "states_at_the_fermi_level_per_eV_per_atom": 0.53, "mean_states_per_eV_per_atom_in_ranges_from_the_fermi_level": {"−1.5 to 0 eV": 0.91, "−0.3 to 0 eV": 0.66, "0 to 0.3 eV": 0.49, "0 to 1.5 eV": 0.56}, "shares_at_the_fermi_level_percent": {"Cr 3d": 87, "As 4p": 5, "N 2p": 3, "the rest": 4}, "states_at_the_fermi_level_per_eV_per_atom_of_its_element": {"Cr 3d": 0.77, "As 4s": 0.01, "As 4p": 0.14, "N 2p": 0.081}}, "structure": {"cell": {"a": 5.357, "c": 8.293}, "sites": [["Cr", "4a", 0, 0, 0.25], ["Cr", "8h", 0.1737, 0.6737, 0], ["As", "4b", 0, 0.5, 0.25], ["N", "4c", 0, 0, 0]], "relaxed_in": "r²SCAN", "starting_structure": "a measured one from the Crystallography Open Database"}, "ground_state": {"method": "r²SCAN", "program": "our DFT code", "energy_above_hull_meV_per_atom": 137, "magnetic_order": "ferrimagnetic", "kind_of_order_is_decided_in_this_method": false}, "notes_on_the_results": {"notes": ["Within 1.5 eV of the Fermi level the density of states, per eV and atom and averaged over about 0.1 eV, is highest (1.34) at the lower end of that range. Within 1.5 eV of the Fermi level it is lowest (0.31) at +0.45 eV.", "The remaining notes are on the crystal's structure and ground state.", "Another structure of this formula, one built by analogy in space group Cmcm, lies 26 meV per atom below the crystal.", "The magnetic order is undecided, since the lowest states are too close to rank with confidence."]}, "run_times": {"this_property": ["Our DFT code, r²SCAN single point with density of states (10 atoms, 9×9×9 k-mesh, 16×16×16 k-mesh for the density of states, spin-polarised): 36 s on 16 vCPUs (AMD EPYC)."]}}